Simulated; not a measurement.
{"formula": "CoPd2Te4", "space_group": "C2/m", "property": "band gap", "method": {"name": "HSE06, without phonons or spin–orbit coupling", "program": "dft", "known_error": "In our tests HSE06 left no gap in two magnets that are measured to have one of about 1 eV or more."}, "notes": ["The calculation keeps the crystal's symmetry, so it could miss a gap that needs orbitals or charges to order, or atoms to pair.", "The remaining notes are on the crystal's structure and ground state.", "r²SCAN can give a metal moments that are too large, or that the real one lacks, and can choose the wrong order."], "values": {"band_gap_eV": 0.0}, "structure": {"cell": {"a": 12.913, "b": 4.116, "c": 6.971, "beta": 121.99}, "sites": [["Co", "2a", 0, 0, 0], ["Pd", "4i", 0.2584, 0, 0.2741], ["Te", "4i", 0.1124, 0, 0.4463], ["Te", "4i", 0.3756, 0, 0.0346]], "relaxed_in": "r²SCAN", "starting_structure": "a calculated one from the Alexandria database"}, "ground_state": {"method": "r²SCAN", "program": "dft", "energy_above_hull_meV_per_atom": 59, "band_gap_eV": 0.0, "band_gap_with_spin_orbit_eV": 0.0, "magnetic_order": "antiferromagnetic"}, "run_times": {"this_property": ["HSE06 single point with band energies (14 atoms, 54 k-points, bands at 14 k-points, spin-polarised): 2.0 min on 16 vCPUs (AMD EPYC).", "HSE06 single point with band energies (14 atoms, 54 k-points, bands at 14 k-points, spin-polarised): 65 s on 32 vCPUs (AMD EPYC).", "PBEsol+U single point, 2 runs (14 atoms, 15 k-points, spin-polarised): 9 to 11 s each on 4 vCPUs (AMD EPYC).", "PBEsol+U search for the lowest filling of the orbitals (14 atoms, 15 k-points, spin-polarised, light settings): 2.2 min on 4 vCPUs (AMD EPYC).", "Together these used 77 vCPU-minutes."]}}